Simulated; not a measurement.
{"step": "SiCl3CH3* → SiCl2CH3* + Cl*", "face": "TiSi(210)", "about": "Part of a network of reactions for the thermal atomic layer deposition of TiSi on itself. The slab was cut from the crystal at rev-vdW-DF2's lattice (a = 6.520, b = 3.632, c = 4.994 Å), and is 8.2 Å thick, with its lowest 56% of atoms held and Si outermost. In rev-vdW-DF2 it had the lowest surface energy of 38 endings of 9 low-index faces that aren't polar, each in its smallest cell, at chemical potentials midway between those of the film's equilibria with its two neighbouring solids. In rev-vdW-DF2's tests of this slab with Cl, CO and an adatom, a finer k-mesh than the energies' moved an energy of adsorption by up to 0.005 eV (0.3%), a wider cell (where the site was the same) by 0.006 eV (0.4%), and more held layers by 0.03 eV (1.6%), where the percentages are of those energies' mean size.", "method": "Plane-wave PAW DFT in our DFT code. rev-vdW-DF2 made the structures and vibrations, from starts that learned potentials proposed, and r²SCAN+rVV10, optB88-vdW and RPBE are single points on those structures. optB88-vdW is close kin to rev-vdW-DF2, so their agreement shows little, and RPBE has no dispersion, so it binds large fragments too weakly. A star marks what is adsorbed. Each fragment is alone in its cell on a clean face, where a film that grows is crowded and rough. Energies are electronic, with no zero-point energy unless they say so. The slab is Ti32Si32, with its lowest 36 atoms held, in a cell of 0.97 nm² by 27.5 Å, with a dipole correction. Its k-mesh is 2×2 shifted for structures and 3×3 shifted for energies, which are extrapolated from a Gaussian smearing of 0.2 eV. Each energy had a search for lower electronic states. rev-vdW-DF2's also tested for a magnet, and the other methods have spin only where it found one. Wavenumbers are with the slab held still, so by the reduced mass the stretch of a bond to one of its atoms is too low, by up to about half where that atom is much the lighter. Reactants and products are each at their lowest found, and apart, from runs that aren't among those timed here. For a metal complex that any cycle doses, a whole silane, H2, O2, O3 and N2O, that is only among the forms in which it lands from the gas. Free molecules and solids were relaxed in rev-vdW-DF2 too, in cells and meshes of their own, and each method has one cutoff for them and the slab. Atoms count as bonded within 1.22 times the sum of their covalent radii plus 0.1 Å, and hollows of different stacking aren't told apart.", "search": "The learned potential PET-MAD began 18 scans and 40 guesses with the bonds half made, and refined the lowest, which it also tried at 24 other places. Another learned potential climbed from 32 copies of the lowest tops. DFT tried 2 of the lowest paths, and a lower one may exist. Moves between sites and conformers are taken to be faster than the step. One calculator jumped between all these structures, which is the likely cause of any warning on its trajectory's energy.", "known_errors": ["Against 15 barriers of small molecules on Ru, Rh, Ir and NiAl, derived from measurements (three are those of functionals that match molecular beams, one of them RPBE), the mean absolute error was 0.41 eV (46% of the mean size) in rev-vdW-DF2, 0.50 (55%) in r²SCAN+rVV10, 0.35 (39%) in optB88-vdW and 0.16 (18%) in RPBE. On average rev-vdW-DF2 put the 7 from the gas 0.56 eV (77%) too low, the 5 splittings on the surface 0.29 eV (31%) too low and the 3 recombinations 0.28 eV (22%) too high. In rev-vdW-DF2, 29 differences between them of over 0.2 eV (0.87 on average) were 58% off, and 86% had the right sign. So rev-vdW-DF2 missed our pass mark (0.2 eV and 25%, with differences under 50% off and 85% right in sign). RPBE met it. Trends between faces are barely tested. No measured case had a halogen, a precursor or a large ligand, or was on Mo or a silicide.", "A random 162 steps were searched again on PET-MAD alone, about three times as hard and from another seed. In rev-vdW-DF2 its top was over 0.1 eV lower (about 14% of a typical barrier) in 24, and that much higher in 11. Only 10 of the lower ones were converged saddles that lead to the products, and those were at most 0.5 eV lower.", "As a test of the program alone, VASP made r²SCAN+rVV10 single points on the same structures for 1099 steps of smaller fragments without spin. Its barriers differed from our DFT code's by a mean 0.004 eV (0.6% of their mean size), and by at most 0.03."], "outcome": "The top is a saddle that was converged on DFT's forces, with a negative curvature along its mode. DFT relaxations from its two sides gave the structures before and after it. Those could stop at 0.05 eV/Å, so either may be a shelf and no true minimum.", "top_above_the_reactants_eV": {"rev-vdW-DF2": 0.33, "r²SCAN+rVV10": 0.39, "optB88-vdW": 0.35, "RPBE": 0.55, "range": "0.22 eV, 54% of their mean size (0.06 eV without RPBE)"}, "top_above_the_free_molecule_eV": {"rev-vdW-DF2": -0.29, "r²SCAN+rVV10": -0.25, "optB88-vdW": -0.37, "RPBE": 0.73, "range": "1.10 eV, 268% of their mean size (0.12 eV without RPBE)", "signs": "differ, but only by RPBE's"}, "reaction_energy_eV": {"rev-vdW-DF2": -1.42, "r²SCAN+rVV10": -1.27, "optB88-vdW": -1.4, "RPBE": -0.88, "range": "0.54 eV, 43% of their mean size (0.15 eV without RPBE)", "signs": "agree"}, "rates": {"about": "By transition-state theory, at kT/h over the highest in free energy of the top and the two sides, with no tunnelling, diffusion or count of equivalent paths. Where two fragments meet, a constant is per site, and is to be multiplied by both coverages. The adsorbate's atoms vibrate harmonically on a rigid slab, with imaginary modes and those under 50 cm⁻¹ raised to that, which understates the entropy of what is loosely bound.", "°C": [200, 300, 400], "forward": {"rev-vdW-DF2_zero_point_change_to_the_top_eV": -0.02, "rev-vdW-DF2_prefactor_over_the_top_at_300_°C_per_s": "1.5e+12", "log10_rate_constant_per_s": {"rev-vdW-DF2": [8.8, 9.4, 9.8], "r²SCAN+rVV10": [8.2, 8.9, 9.4], "optB88-vdW": [8.7, 9.3, 9.7], "RPBE": [6.5, 7.5, 8.2], "range": [2.3, 1.9, 1.6], "range_without_RPBE": [0.6, 0.5, 0.4]}}, "backward": {"rev-vdW-DF2_zero_point_change_to_the_top_eV": 0.02, "rev-vdW-DF2_prefactor_over_the_top_at_300_°C_per_s": "4.3e+12", "log10_rate_constant_per_s": {"rev-vdW-DF2": [-6.2, -3.0, -0.7], "r²SCAN+rVV10": [-5.3, -2.2, 0.0], "optB88-vdW": [-6.1, -2.9, -0.6], "RPBE": [-2.9, -0.2, 1.7], "range": [3.3, 2.8, 2.4], "range_without_RPBE": [0.9, 0.8, 0.7]}}, "from_the_gas": {"about": "Of an ideal gas that is trapped at every collision, and then either leaves or takes this step, on 15 sites a nm².", "collisions_per_site_and_s_at_10_Pa": [6600.0, 6000.0, 5500.0], "log10_chance_per_collision": {"rev-vdW-DF2": [-1.4, -1.8, -2.0], "r²SCAN+rVV10": [-1.9, -2.1, -2.3], "optB88-vdW": [-0.7, -1.1, -1.4], "RPBE": [-12.3, -10.8, -9.7], "range": [11.6, 9.7, 8.3], "range_without_RPBE": [1.2, 1.0, 0.9]}}}, "in_rev-vdW-DF2": {"apart": {"SiCl3CH3*": "Cl to 1 Ti", "SiCl2CH3*": "Si to 1 Ti; Cl to 1 Ti (×2)", "Cl*": "Cl to 1 Ti"}, "along_the_path": {"before": {"eV_against_the_top_on_the_structures_mesh": -0.3, "parting_Si5–Cl7_Å": 2.05, "bonded": "Cl to 1 Ti"}, "top": {"eV_against_the_top_on_the_structures_mesh": 0.0, "parting_Si5–Cl7_Å": 2.14, "bonded": "Cl to 1 Ti (×2)"}, "after": {"eV_against_the_top_on_the_structures_mesh": -1.2, "parting_Si5–Cl7_Å": 3.49, "bonded": "Si to 1 Si; Cl to 1 Ti (×2)"}}, "at_the_top": {"bonds_to_the_slab_Å": {"Cl7–Ti(s)": [2.79], "Cl8–Ti(s)": [2.77]}, "own_bonds_Å": {"C1–H2": 1.1, "C1–H3": 1.1, "C1–H4": 1.1, "C1–Si5": 1.86, "Si5–Cl6": 2.08, "Si5–Cl7": 2.14, "Si5–Cl8": 2.15}, "bader_charge_e": -0.18, "bader_charges_e": {"C1": -0.74, "H2": 0.05, "H3": 0.04, "H4": 0.04, "Si5": 2.64, "Cl6": -0.72, "Cl7": -0.74, "Cl8": -0.74}, "work_function_eV": {"clean": 4.59, "with_it": 4.44}, "d_band_centre_of_the_bonded_atoms_when_clean_eV": 0.99, "largest_move_of_a_slab_atom_Å": 0.13, "wavenumbers_cm-1": "71i 25 31 46 72 84 114 152 174 210 216 221 342 449 479 712 788 797 1232 1382 1388 2937 3027 3030", "structure_Å": "C1 0.00 0.00 2.93; H2 -0.01 0.35 3.97; H3 -0.99 0.16 2.48; H4 0.74 0.57 2.35; Si5 0.42 -1.81 2.92; Cl6 0.58 -2.45 4.89; Cl7 -1.23 -3.07 2.37; Cl8 2.46 -2.18 2.36; Ti(s) -1.93 -2.71 -0.30; Ti(s) 2.96 -1.60 -0.30"}}, "notes": ["SiCl3CH3* is taken as it lands from the gas, with no full bond from its Si to the slab. A form with one may be much lower, and may be the one in which it lands on another face.", "In RPBE the reactant lies above the free molecule at this structure, so that method's rates here mean little."], "run_times": ["a search for a fragment's poses with the learned potential PET-MAD (72 atoms): 370 s on 16 vCPUs (Intel Xeon).", "a search for a step's saddles with the learned potential PET-MAD (72 atoms): 742 s on 16 vCPUs (Intel Xeon).", "rev-vdW-DF2 search for a saddle and its ends in our DFT code, with the learned potential PET-MAD choosing the steps (72 atoms): 1,479 s on 16 vCPUs (Intel Xeon).", "rev-vdW-DF2 relaxation of a slab in our DFT code (64 atoms): 52 s on 16 vCPUs (Intel Xeon).", "rev-vdW-DF2 single point on a slab in our DFT code, with a search for lower electronic states, 3 runs (64 to 72 atoms): 33 to 371 s each on 16 vCPUs (AMD EPYC, Intel Xeon).", "r²SCAN+rVV10 single point on a slab in our DFT code, with a search for lower electronic states, 2 runs (64 to 72 atoms): 89 to 170 s each on 16 vCPUs (AMD EPYC).", "optB88-vdW single point on a slab in our DFT code, with a search for lower electronic states, 2 runs (64 to 72 atoms): 32 to 43 s each on 16 vCPUs (AMD EPYC, Intel Xeon).", "RPBE single point on a slab in our DFT code, with a search for lower electronic states, 2 runs (64 to 72 atoms): 33 to 36 s each on 16 vCPUs (AMD EPYC, Intel Xeon).", "searches for saddles and their ends with a learned potential, and not DFT (72 atoms): 27 s on one shared H100.", "rev-vdW-DF2 force constants of an adsorbate by finite differences in our DFT code, 2 runs (72 atoms): 302 to 546 s each on 16 vCPUs (AMD EPYC, Intel Xeon)."]}